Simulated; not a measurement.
{"formula": "Na4MoO5", "space_group": "P-1", "property": "band gap", "method": {"name": "HSE06, without phonons or spin–orbit coupling, but for the values that name the coupling", "program": "dft"}, "notes": ["HSE06's band edges were sought on its k-mesh, at points where the ground state's bands lie at or near their edges, and where its own levels pointed to a narrower gap. So a place that symmetry doesn't fix is usually taken from those bands, and is only rough.", "Coordinates of k are in the reciprocal axes of the conventional cell."], "values": {"band_gap_eV": 4.39, "gap_type": "indirect, but nearly direct", "valence_top_at": "near k = (0.42, 0.33, −0.67)", "conduction_bottom_at": "near k = (0.14, −0.34, 0.59)", "least_direct_gap_eV": 4.41, "least_direct_gap_at": "near k = (−0.47, 0.13, 0.15)", "band_gap_with_spin_orbit_eV": 4.38}, "structure": {"cell": {"a": 5.617, "b": 9.912, "c": 9.935, "alpha": 113.28, "beta": 96.46, "gamma": 96.24}, "sites": [["Na", "1a", 0, 0, 0], ["Na", "1h", 0.5, 0.5, 0.5], ["Na", "2i", -0.0023, 0.6017, 0.4012], ["Na", "2i", 0.0153, 0.805, 0.1949], ["Na", "2i", 0.2188, 0.5484, 0.9339], ["Na", "2i", 0.2428, 0.946, 0.5375], ["Na", "2i", 0.2635, 0.3558, 0.1576], ["Na", "2i", 0.2817, 0.1521, 0.3589], ["Na", "2i", 0.4916, 0.8967, 0.0895], ["Mo", "2i", 0.2158, 0.785, 0.7523], ["Mo", "2i", 0.4796, 0.2998, 0.7377], ["O", "2i", 0.0608, 0.3555, 0.3499], ["O", "2i", 0.1168, 0.9589, 0.7729], ["O", "2i", 0.1379, 0.7716, 0.9303], ["O", "2i", 0.1933, 0.602, 0.1909], ["O", "2i", 0.1969, 0.1899, 0.5969], ["O", "2i", 0.3355, 0.729, 0.574], ["O", "2i", 0.3771, 0.3222, 0.9094], ["O", "2i", 0.3996, 0.883, 0.3179], ["O", "2i", 0.4048, 0.4672, 0.7119], ["O", "2i", 0.4568, 0.1513, 0.1495]], "relaxed_in": "r²SCAN", "starting_structure": "a measured one from the Crystallography Open Database"}, "ground_state": {"method": "r²SCAN", "program": "dft", "energy_above_hull_meV_per_atom": 0, "band_gap_eV": 3.28, "magnetic_order": "none"}, "notes_on_the_results": {"notes": ["The gap with spin–orbit coupling is HSE06's, less the 0.01 eV that the coupling takes from the gap in r²SCAN on this structure."], "on_the_method": {"known_error": "In our tests on 35 oxides of early transition metals to which it gave over 4 eV, HSE06's gap was always wider than the measured one, mostly an edge of absorption, by 1.0 eV on average."}}, "run_times": {"this_property": ["HSE06 single point with band energies (40 atoms, 12 k-points, bands at 9 k-points): 76 s on 16 vCPUs (AMD EPYC).", "r²SCAN+SOC single point with band energies (40 atoms, 24 k-points, with a search for the band edges over many further k-points): 35 s on 16 vCPUs (AMD EPYC).", "Together these used 30 vCPU-minutes.", "Of these, the runs added for a study of the band edges with spin–orbit coupling (methods run: r²SCAN+SOC) used 9.3 vCPU-minutes.", "A calculation may also rest on runs that weren't added for it."]}}